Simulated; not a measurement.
{"title": "Cu dissolved in HfC", "series": ["Cu in conducting carbides, between the sites", "Cu in conducting carbides, on a metal's site", "Cu in conducting carbides, on a non-metal's site", "Guests in HfC, between the sites", "Guests in HfC, on the C site", "Guests in HfC, on the Hf site"], "method": "Plane-wave PAW DFT in our DFT code, in a neutral periodic cell of the ideal crystal, of fixed size, at 0 K, with no zero-point energy or spin–orbit coupling. The learned potential PET-OMat-S 1.0 proposed starting structures, and gives none of the values. r²SCAN relaxed them with quicker settings: a 2×2×2 k-mesh, a smearing of 0.2 eV, coarser grids, larger cores for a host's late metals, and plane waves that fade out around 390 eV. r²SCAN's energies are single points at those structures, on a 5×5×5 mesh (interpolated from a coarser one) with that cutoff at 450 eV and a search for lower electronic and magnetic states, and are extrapolated from a smearing of 0.1 eV to none. PBEsol, RPBE and optB86b-vdW gave single points on the coarse mesh, with spin only where r²SCAN has moments and with those structures stretched to each one's own lattice, and take r²SCAN's correction for the mesh.", "definitions": "A solution energy is that of putting one guest atom in the crystal, and is positive where that costs energy. The guest comes from face-centred cubic Cu. A removed host atom goes to a reservoir at either of two limits. Each is where the host meets that pure element (hexagonal close-packed Hf; diamond) or, if that comes first, where the other element's vacancies cost nothing. Each method has its own limits, which are named as in r²SCAN. These are outer bounds, which ignore antisites, the host's other compounds and any that the guest would form. A relaxation volume is by how much the defect would swell a free crystal, from the cell's pressure. The strain energy is roughly what that swelling would take off the solution energy, and hasn't been taken off. A route's highest saddle includes the making of any vacancy, and so is its activation energy in equilibrium, along its easiest direction. Routes and sites that aren't listed aren't compared, and may be lower.", "known_errors": "These solution energies haven't been checked against measurements. Interstitials' barriers in compounds haven't been checked against measurements. In compounds, activation energies were on average 51% off the measured ones, and 9 of 10 were too high. That misses our mark for the values. In tests, a final mesh 1.6 times as dense moved 9 solution energies by 0.03 eV on average (0.9% of their size, and 0.06 eV at most). Cells of twice the size moved 15 solution energies by 0.05 eV on average (1.4% of their size, and 0.19 eV at most). VASP in our DFT code's place moved 9 solution energies by 0.01 eV on average (0.3% of their size, and 0.03 eV at most).", "doubts": ["Some of these results are doubtful; see the notes after them."], "host": {"name": "HfC", "structure": "rock salt", "space_group": "Fm-3m (225)", "r²SCAN lattice constants, Å": [4.641, 4.641, 4.641], "r²SCAN bulk modulus, GPa": 245, "supercell": "128 sites, at least 13.13 Å from their images", "formation energy, eV per atom": {"r²SCAN": -1.14, "PBEsol": -1.0, "RPBE": -0.97, "optB86b-vdW": -1.05}, "r²SCAN mean Bader charges, e": {"Hf": 2.07, "C": -2.07}, "r²SCAN chemical potentials, in eV from the pure elements'": {"Hf-rich (where C vacancies cost nothing)": {"Hf": -0.84, "C": -1.44}, "C-rich": {"Hf": -2.28, "C": 0.0}}}, "sites": {"on the Hf site": {"solution energy, eV": {"against pure Hf": {"r²SCAN": 7.28, "PBEsol": 7.2, "RPBE": 6.81, "optB86b-vdW": 7.08}, "Hf-rich (where C vacancies cost nothing)": {"r²SCAN": 6.45, "PBEsol": 6.41, "RPBE": 5.98, "optB86b-vdW": 6.4}, "C-rich": {"r²SCAN": 5.0, "PBEsol": 5.19, "RPBE": 4.86, "optB86b-vdW": 4.98}}, "agreement": "r²SCAN, PBEsol, RPBE and optB86b-vdW put its value against pure Hf from 6.81 to 7.28 eV, a spread of 6% of r²SCAN's value.", "in r²SCAN": {"guest's nearest atoms' distances, Å": {"C": [2.35, 2.35, 2.35, 2.35, 2.35, 2.35]}, "guest's Bader charge, e": 0.73, "guest's Bader volume, Å³": 10.6, "guest's moment, μB": 0.4, "relaxation volume, Å³": -2.6, "those distances in the perfect crystal, Å": {"C": [2.32, 2.32, 2.32, 2.32, 2.32, 2.32]}, "guest's distance from the site, Å": 0.0, "largest move of a host atom, Å": 0.03, "strain energy of the fixed cell, eV": 0.0, "atoms around the guest (x y z from it, Å)": "C 0.00 2.35 0.00; C 0.00 0.00 -2.35; C 0.00 0.00 2.35; C -2.35 0.00 0.00; C 0.00 -2.35 0.00; C 2.35 0.00 0.00; Hf 0.00 2.30 2.30; Hf -2.30 2.30 0.00; Hf 0.00 2.30 -2.30; Hf 2.30 2.30 0.00; Hf -2.30 0.00 -2.30; Hf -2.30 0.00 2.30; Hf 2.30 0.00 2.30; Hf -2.30 -2.30 0.00; Hf 2.30 0.00 -2.30; Hf 0.00 -2.30 -2.30; Hf 0.00 -2.30 2.30; Hf 2.30 -2.30 0.00"}}, "on the C site": {"solution energy, eV": {"against pure C": {"r²SCAN": 3.63, "PBEsol": 3.33, "RPBE": 3.31, "optB86b-vdW": 3.37}, "Hf-rich (where C vacancies cost nothing)": {"r²SCAN": 2.19, "PBEsol": 2.11, "RPBE": 2.19, "optB86b-vdW": 1.95}, "C-rich": {"r²SCAN": 3.63, "PBEsol": 3.33, "RPBE": 3.31, "optB86b-vdW": 3.37}}, "agreement": "r²SCAN, PBEsol, RPBE and optB86b-vdW put its value against pure C from 3.31 to 3.63 eV, a spread of 9% of r²SCAN's value.", "in r²SCAN": {"guest's nearest atoms' distances, Å": {"Hf": [2.5, 2.5, 2.5, 2.5, 2.5, 2.5]}, "guest's Bader charge, e": -0.97, "guest's Bader volume, Å³": 15.9, "guest's moment, μB": 0.0, "relaxation volume, Å³": 9.9, "those distances in the perfect crystal, Å": {"Hf": [2.32, 2.32, 2.32, 2.32, 2.32, 2.32]}, "guest's distance from the site, Å": 0.0, "largest move of a host atom, Å": 0.18, "strain energy of the fixed cell, eV": 0.05, "atoms around the guest (x y z from it, Å)": "Hf -2.50 0.00 0.00; Hf 0.00 -2.50 0.00; Hf 0.00 0.00 -2.50; Hf 2.50 0.00 0.00; Hf 0.00 2.50 0.00; Hf 0.00 0.00 2.50; C -2.32 0.00 -2.32; C 0.00 -2.32 -2.32; C -2.32 -2.32 0.00; C 2.32 0.00 2.32; C 2.32 2.32 0.00; C 0.00 2.32 2.32; C 2.32 0.00 -2.32; C 2.32 -2.32 0.00; C 0.00 2.32 -2.32; C -2.32 0.00 2.32; C 0.00 -2.32 2.32; C -2.32 2.32 0.00"}}, "added, as an interstitial": {"solution energy, eV": {"r²SCAN": 5.46, "PBEsol": 5.54, "RPBE": 5.51, "optB86b-vdW": 5.58}, "agreement": "r²SCAN, PBEsol, RPBE and optB86b-vdW put it from 5.46 to 5.58 eV, a spread of 2% of r²SCAN's value.", "in r²SCAN": {"form": "The guest lies off the sites, 2.01 Å from the nearest.", "guest's nearest atoms' distances, Å": {"C": [2.04, 2.04, 2.04, 2.04], "Hf": [2.29, 2.29, 2.29, 2.29]}, "guest's Bader charge, e": 0.09, "guest's Bader volume, Å³": 8.7, "guest's moment, μB": 0.0, "relaxation volume, Å³": 16.1, "atoms around the guest (x y z from it, Å)": "C -1.18 1.18 1.18; C 1.18 1.18 -1.18; C 1.18 -1.18 1.18; C -1.18 -1.18 -1.18; Hf 1.32 1.32 1.32; Hf -1.32 1.32 -1.32; Hf -1.32 -1.32 1.32; Hf 1.32 -1.32 -1.32", "strain energy of the fixed cell, eV": 0.12}}}, "compared": {"Hf-rich (where C vacancies cost nothing)": {"lowest of these sites": {"r²SCAN": "C site", "PBEsol": "C site", "RPBE": "C site", "optB86b-vdW": "C site"}, "each route's highest saddle over the guest on its lowest site, or in a pair with a vacancy where that lies lower, eV": {"as an interstitial": {"r²SCAN": 4.9, "PBEsol": 5.08, "RPBE": 4.84, "optB86b-vdW": 5.2}, "by Hf vacancies": {"r²SCAN": 14.77, "PBEsol": 14.72, "RPBE": 13.29, "optB86b-vdW": 15.05}, "by C vacancies": {"r²SCAN": 3.51, "PBEsol": 3.34, "RPBE": 3.22, "optB86b-vdW": 3.45}}, "such a pair's depth under the lowest site, with its vacancy paid for and with no clusters, eV": {"on C sites": {"r²SCAN": 0.14, "PBEsol": 0.14, "RPBE": 0.15, "optB86b-vdW": 0.14}}, "lowest of these routes": {"r²SCAN": "by C vacancies", "PBEsol": "by C vacancies", "RPBE": "by C vacancies", "optB86b-vdW": "by C vacancies"}}, "C-rich": {"lowest of these sites": {"r²SCAN": "C site", "PBEsol": "C site", "RPBE": "C site", "optB86b-vdW": "C site"}, "each route's highest saddle over the guest on its lowest site, eV": {"as an interstitial": {"r²SCAN": 3.31, "PBEsol": 3.72, "RPBE": 3.58, "optB86b-vdW": 3.64}, "by Hf vacancies": {"r²SCAN": 10.29, "PBEsol": 10.92, "RPBE": 9.79, "optB86b-vdW": 10.66}, "by C vacancies": {"r²SCAN": 4.82, "PBEsol": 4.41, "RPBE": 4.2, "optB86b-vdW": 4.73}}, "lowest of these routes": {"r²SCAN": "as an interstitial", "PBEsol": "as an interstitial", "RPBE": "as an interstitial", "optB86b-vdW": "as an interstitial"}}}, "notes_on_the_results": {"doubts": ["The route by Hf vacancies has doubts, which its own record lists."]}, "run_times": ["r²SCAN relaxation of the perfect supercell, in our DFT code (128 atoms): 133 s on 16 vCPUs (AMD EPYC).", "r²SCAN single points at the full cutoff, on the fine mesh with a search for lower electronic states, and on the coarse mesh, in our DFT code, 5 runs (128 to 129 atoms): 469 to 1,708 s each on 32 vCPUs (AMD EPYC, Intel Xeon).", "single points in PBEsol, RPBE, optB86b-vdW, in our DFT code, 4 runs (128 to 129 atoms): 237 to 2,389 s each on 8 vCPUs (AMD EPYC, Intel Xeon).", "relaxations of a reference crystal or molecule in each functional, in our DFT code, 8 runs (1 to 8 atoms): 5 to 24 s each on 8 vCPUs (AMD EPYC).", "a search for single sites' forms with the learned potential PET-OMat-S 1.0, which only proposes structures, 2 runs (128 atoms): 72 to 126 s each on 4 vCPUs (AMD EPYC, Intel Xeon).", "r²SCAN relaxations of one site, in our DFT code, 2 runs (128 atoms): 156 to 232 s each on 8 vCPUs (AMD EPYC, Intel Xeon).", "a search for forms and paths with the learned potential PET-OMat-S 1.0, which only proposes structures (129 atoms): 855 s on 8 vCPUs (AMD EPYC).", "a stretch of the search for the lowest path, which is many r²SCAN relaxations and elastic bands, in our DFT code (129 atoms): 2,139 s on 16 vCPUs (AMD EPYC).", "single points in HSE06, in our DFT code (129 atoms): 78 s on one H200."]}